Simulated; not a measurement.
{"formula": "Y2SnC", "space_group": "R-3m", "property": "orbital make-up of the electronic states", "method": {"name": "r²SCAN, with Löwdin's projections of the states", "program": "our DFT code", "known_error": "In our tests on 61 crystals, our DFT code and VASP agreed within 0.05 eV on a centre and 1 point on a share nine times in ten, but another choice of orbitals often changes a share by 10 to 60% of itself, and typically moves a centre by 0.1 eV, or by 0.3 for an early metal's d and 0.7 for a metal's p."}, "notes": ["Our DFT code projects the states on free atoms' orbitals, made orthogonal by Löwdin's method, and our own script averages over energy, so counts and shares are approximate.", "A shell's centre is the mean energy of the middle 80% of its filled states, over all its element's atoms, and its marks are the means around their 10% and 90% points. Its count includes its share of the bonds, so a formally empty shell has one too.", "Energies are from the Fermi level, and states are counted down to −17 eV. A shell may have gaps between its marks, so its centre is a mean and needn't be a level. Weight in a distant band can pull a mark far out, and the centre too.", "Densities of states are of both spins, and are converged to about 5%, except beside narrow peaks and in dips. Those at the Fermi level are averaged over about 0.1 eV, so beside a steep edge they take in its tail.", "The rest of the states lies in shells that aren't named, such as most elements' outer s, or in no orbital, as between the atoms. Most metals' empty p shells aren't projected on, so their neighbours' counts and shares take in part of that weight.", "The d shell of Y is wide enough to take in part of the neighbours' states, so its weight in the filled states and at the Fermi level can be too high.", "These states are calculated without spin–orbit coupling, which would split Sn 5p."], "structure": {"cell": {"a": 3.635, "c": 23.573}, "sites": [["Y", "6c", 0, 0, 0.2236], ["Sn", "3a", 0, 0, 0], ["C", "3b", 0, 0, 0.5]], "relaxed_in": "r²SCAN", "starting_structure": "a calculated one from the Alexandria database"}, "values": {"filled_shells": {"Y 4d": {"electrons_per_atom": 1.9, "centre_eV": null, "lower_mark_eV": null, "upper_mark_eV": -0.8}, "Sn 5s": {"electrons_per_atom": 1.5, "centre_eV": -6.96, "lower_mark_eV": -8.5, "upper_mark_eV": -4.0}, "Sn 5p": {"electrons_per_atom": 2.8, "centre_eV": -1.83, "lower_mark_eV": null, "upper_mark_eV": -0.6}, "C 2p": {"electrons_per_atom": 3.4, "centre_eV": -1.65, "lower_mark_eV": -2.8, "upper_mark_eV": -1.0}}, "states_at_the_fermi_level_per_eV_per_atom": 0.27, "mean_states_per_eV_per_atom_in_ranges_from_the_fermi_level": {"−1.5 to 0 eV": 0.81, "−0.3 to 0 eV": 0.2, "0 to 0.3 eV": 0.37, "0 to 1.5 eV": 0.35}, "shares_at_the_fermi_level_percent": {"Y 4d": 60, "Sn 5p": 32, "Sn 5s": 3, "C 2p": 2, "the rest": 3}, "states_at_the_fermi_level_per_eV_per_atom_of_its_element": {"Y 4d": 0.32, "Sn 5s": 0.027, "Sn 5p": 0.35, "C 2p": 0.022}}, "ground_state": {"method": "r²SCAN", "program": "our DFT code", "energy_above_hull_meV_per_atom": 73, "magnetic_order": "none"}, "notes_on_the_results": {"notes": ["Part of Y 4d lies far down, among the s bands, which pull its lower mark down to −8.2 eV, and can pull its centre too, which comes out at −2.34 eV, so neither is given as a value.", "Part of Sn 5p lies far down, among the s bands, which pull its lower mark down to −4.6 eV, so that isn't given as a value.", "Within 1.5 eV of the Fermi level the density of states, per eV and atom and averaged over about 0.1 eV, is highest (1.77) at −1.40 eV. It stays above half of that from −1.63 to −0.83 eV, which reaches beyond those 1.5 eV. Within 1.5 eV of the Fermi level it is lowest (0.18) at −0.30 eV."]}, "run_times": {"this_property": ["Our DFT code, r²SCAN single point with density of states (4 atoms, 11×11×11 k-mesh, 21×21×21 k-mesh for the density of states): 17 s on 16 vCPUs (Intel Xeon)."]}}